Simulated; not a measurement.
{"material": "amorphous Tm₀.₉Nb₀.₁O₁.₆ on Ge", "family": "amorphous insulators on silicon, germanium and other cubic channels", "design": {"channel": "Ge", "host": "Tm", "guest": "Nb", "share": 0.1, "nitrogen": 0}, "what": "band alignment of amorphous Tm₀.₉Nb₀.₁O₁.₆ and Ge(001), as the mean of 10 stacks", "method": "A stack is periodic, with two abrupt interfaces on Ge(001), and has no native oxide, interlayer, hydrogen or fixed charge. The insulator has just enough extra anions to take the electrons of the faces' cut bonds. The insulator was melted and quenched between the faces by the learned potential PET-MAD, with every mass set to 25 u, under restraints that keep the channel whole, its back bonds free of anions, the anions apart and the film unpolarised. Then r²SCAN relaxed it for up to about eight steps at one k-point, with the channel's inner planes held, and lined up the two sides by the potentials at their atoms. The insulator's edges are medians over 6 cells of the glass alone, which PET-MAD quenched and r²SCAN relaxed. They are from PBE0 with 1/ε∞ of exact exchange, in one snapshot of PET-MAD's zero-point and 300 K vibrations. The channel's edges are HSE06's at r²SCAN's lattice, with the valence edge raised as spin–orbit coupling raises r²SCAN's. The code is our DFT code, but for the channel's lattice and spin–orbit shift and the glass's ε∞, which are VASP's. The optical permittivity is from r²SCAN in VASP.", "check_against_measurements": {"summary": "This method failed its check, against internal photoemission from one group on 12 channels and photoemission from seven groups on silicon. Between channels, a change in the insulator's conduction edge over the channel's valence edge was 0.68 eV off (root mean square), where 0.5 was allowed and predicting no change gives 0.70. A change of insulator was 0.69 eV off for electrons, against 0.64, and 0.87 for holes, against 0.92. Without silica, both were about twice as far off as predicting no change. Against internal photoemission, the conduction edges of insulators other than silica lay 0.5 eV too low on silicon, on average, and 0.5 eV too high on germanium. Barriers for holes were 0.7 eV too high on average, and Al₂O₃'s and HfO₂'s on silicon 0.9 to 2.3 eV too high. Nine of the alloy channels weren't compared, SiGe among them. The channel's gap, which the barrier for electrons subtracts, is unchecked, as are the density, the permittivity and the bonds.", "properties": {}}, "known_limit": "Where our DFT code holds a lanthanide's 4f shell in the core, it uses pslibrary's PAW files with an added f projector. That projector was set by agreement with VASP, so a repeat in VASP isn't wholly independent.", "caveats": ["The potential feels no long-range field, and it sets where the ions near the interface end up, and so the interface's dipole. Melting eight pairs again in r²SCAN moved their mean barriers by up to 0.7 eV, and the standard errors leave that out.", "A stack has a gap if r²SCAN gives it over 0.3 eV at its one k-point. The others are averaged in, and the mean is unsound if they are the majority.", "The learned potential treated Tm as Lu. DFT has Tm with its 4f shell in the core, so the edges leave out any 4f levels.", "By our own rule, a cell is partly crystallised if its cations' strongest Bragg peak is over half a perfect crystal's. Glassy ones have 0.15 to 0.4 of it, and some lie between.", "The hybrid's gaps of these glasses can miss those of real films by about 2 eV either way. Silica's is 9.9 eV against a measured 8.9 (Afanas'ev and Stesmans, 2000)."], "percent_of_stacks_with_a_gap": 90.0, "channel_gap_ev": 0.618, "values": {"electron_barrier_ev": 2.517, "hole_barrier_ev": 2.496, "insulator_gap_ev": 5.63, "density_g_cm3": 8.626, "optical_permittivity": 3.927}, "standard_errors_of_sampling": {"electron_barrier_ev": 0.136, "hole_barrier_ev": 0.094, "insulator_gap_ev": 0.11, "density_g_cm3": 0.08, "optical_permittivity": 0.029}, "standard_deviation_between_stacks_ev": 0.292, "with_the_glass_edges_from": {"r2scan": {"electron_barrier_ev": 1.773, "hole_barrier_ev": 1.517}, "hse06": {"electron_barrier_ev": 2.18, "hole_barrier_ev": 2.188}, "dielectric_dependent_pbe0_at_rest": {"electron_barrier_ev": 2.557, "hole_barrier_ev": 2.603}}, "partly_crystallised_but_counted_with_the_rest": {"stacks": "0 of 10", "cells_of_the_glass": "0 of 6"}, "definitions": "The barrier for holes is the channel's valence edge less the insulator's, and that for electrons is the insulator's conduction edge less the channel's. By our own rule, the glass's valence edge passes over one filled level for every 20 anions, which in oxides usually puts it 0.2 to 0.7 eV under the highest, and with nitrogen can put it further. Its conduction edge passes over up to as many empty levels that are spread over fewer than ten atoms.", "run_times": ["r²SCAN and HSE06 on the channel's crystal in our DFT code (8 atoms): 44 s on 16 vCPUs (Intel Xeon).", "melt, quench and vibrations of the glass with PET-MAD, 6 runs (99 atoms): 1,556 to 1,687 s each on 4 vCPUs (AMD EPYC).", "r²SCAN relaxation of the glass in our DFT code, 6 runs (99 atoms): 271 to 730 s each on 16 vCPUs (AMD EPYC, Intel Xeon).", "levels of the glass in our DFT code, once with HSE06 and twice with dielectric-dependent PBE0, 6 runs (99 atoms): 265 to 635 s each on 16 vCPUs (AMD EPYC, Intel Xeon).", "melt and quench of the insulator on the channel with PET-MAD, 10 runs (224 atoms): 965 to 1,758 s each on 16 vCPUs (AMD EPYC).", "r²SCAN relaxation of the stack in our DFT code, 10 runs (224 atoms): 332 to 953 s each on 16 vCPUs (AMD EPYC, Intel Xeon)."]}